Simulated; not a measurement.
{"formula": "SrCa2N2", "space_group": "P-3m1", "property": "Seebeck coefficient against doping and temperature", "of": {"carriers": "holes"}, "method": {"name": "Boltzmann equation at a constant relaxation time, on r²SCAN's bands with spin–orbit coupling", "program": "The DFT code and BoltzTraP2 26.3.1", "known_error": "In our only tests with gaps over 1 eV in r²SCAN, on three oxides and TiCoSb, whose gaps reach 2.2 eV, it fell short of all 14 measured coefficients, typically by a third."}, "notes": ["BoltzTraP2 interpolated the bands from 175 k-points that symmetry leaves distinct, and misses further points near the edges by about 1 meV.", "Each mass is that of one parabolic band with as many holes and the same conductivity or Seebeck coefficient.", "The values without an axis are for grains of all orientations side by side.", "While one sign of carrier conducts, the coefficient depends on how the relaxation time changes with energy, and not on its length. The second set of values has scattering in proportion to the density of states, which in doped crystals missed measurements by more, nearly always falling short, and sometimes had the wrong sign.", "Doping only moves the Fermi level in the static crystal's bands, which is crude at 10²¹ per cm³. Phonon drag and polarons are left out, and whether the crystal can be so doped or so heated isn't calculated.", "The remaining notes are on the crystal's structure and ground state.", "The gap in r²SCAN is typically 20 to 30% too narrow, by our tests."], "caution": "Some of these results are doubtful; see the notes after them.", "structure": {"cell": {"a": 3.973, "c": 6.75}, "sites": [["Sr", "1a", 0, 0, 0], ["Ca", "2d", "1/3", "2/3", 0.3515], ["N", "2d", "1/3", "2/3", 0.7442]], "relaxed_in": "r²SCAN", "starting_structure": "a calculated one from the Alexandria database"}, "values": {"net_doping_per_cm3": [1e+18, 1e+19, 1e+20, 1e+21], "seebeck_coefficient_microvolt_per_K": {"300 K": [670, 472, 277, 111], "600 K": [764, 566, 369, 183], "900 K": [823, 624, 427, 235]}, "seebeck_coefficient_with_scattering_by_density_of_states_microvolt_per_K": {"300 K": [610, 412, 221, 64], "600 K": [700, 501, 304, 119], "900 K": [755, 556, 358, 166]}, "seebeck_coefficient_by_axis_microvolt_per_K": {"a": {"300 K": [668, 470, 276, 110], "600 K": [763, 564, 367, 181], "900 K": [820, 621, 424, 231]}, "c": {"300 K": [674, 476, 282, 115], "600 K": [771, 572, 375, 189], "900 K": [833, 635, 437, 246]}}, "conductivity_over_relaxation_time_1e18_per_ohm_m_s": {"300 K": [0.017, 0.17, 1.6, 15], "600 K": [0.013, 0.13, 1.3, 12], "900 K": [0.01, 0.1, 0.99, 9.2]}, "conductivity_over_relaxation_time_by_axis_1e18_per_ohm_m_s": {"a": {"300 K": [0.02, 0.2, 2.0, 18], "600 K": [0.016, 0.16, 1.6, 14], "900 K": [0.012, 0.12, 1.2, 11]}, "c": {"300 K": [0.01, 0.1, 1.0, 9.5], "600 K": [0.0086, 0.086, 0.85, 7.9], "900 K": [0.0066, 0.066, 0.66, 6.2]}}, "fermi_level_below_the_valence_band_top_eV": {"300 K": [-0.14, -0.08, -0.01, 0.08], "600 K": [-0.34, -0.22, -0.1, 0.04], "900 K": [-0.57, -0.39, -0.21, -0.02]}, "conductivity_mass_in_electron_masses": {"300 K": [1.7, 1.7, 1.7, 1.9], "600 K": [2.1, 2.1, 2.1, 2.3], "900 K": [2.8, 2.8, 2.8, 3.1]}, "seebeck_mass_in_electron_masses": {"300 K": [3.9, 3.9, 3.9, 4.1], "600 K": [4.1, 4.1, 4.1, 4.1], "900 K": [4.3, 4.3, 4.3, 4.3]}, "highest_power_factor_over_relaxation_time_1e10_W_per_m_K2_s": {"300 K": 19, "600 K": 41, "900 K": 51}, "doping_at_that_power_factor_per_cm3": {"300 K": 6e+20, "600 K": 1e+21, "900 K": 1e+21}, "seebeck_coefficient_at_that_power_factor_microvolt_per_K": {"300 K": 139, "600 K": 183, "900 K": 235}, "gap_of_these_bands_eV": 2.12}, "ground_state": {"method": "r²SCAN", "program": "dft", "energy_above_hull_meV_per_atom": 37, "magnetic_order": "none"}, "notes_on_the_results": {"notes": ["The bands have a gap of 2.12 eV, against a gap of 2.12 eV without spin–orbit coupling.", "Within 0.3 eV of their top, the valence bands have maxima at M (3 valleys) and at a point near k = (0, 0.25, 0.45) (6 valleys, 0.29 eV lower). Here k is in the reciprocal axes of the conventional cell. Valleys with a barrier of under 15 meV between them count as one.", "The highest power factor is sought among the dopings of 10¹⁷ to 10²¹ per cm³ that give the coefficient the carriers' own sign, and leave the Fermi level within 0.5 eV of the gap. At 600 and 900 K it is still rising at one of those limits."]}, "run_times": {"this_property": ["r²SCAN+SOC single point with band energies, 2 runs (5 atoms, 144 k-points): 13 s (bands at 18 k-points) and 20 s (bands at 54 k-points) on 4 vCPUs (Intel Xeon).", "r²SCAN+SOC single point with band energies (5 atoms, 144 k-points, bands at 139 k-points): 15 s on 16 vCPUs (Intel Xeon).", "BoltzTraP2, band interpolation and Boltzmann transport (5 atoms, 8 bands, 175 irreducible k-points): 6 s on 4 vCPUs (Intel Xeon).", "BoltzTraP2, band interpolation and search for valleys (5 atoms, 8 bands, 175 irreducible k-points): 3 s on 4 vCPUs (Intel Xeon).", "Together these used 6.8 vCPU-minutes."]}}